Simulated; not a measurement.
{"formula": "LaYRu4", "space_group": "R3m", "property": "orbital make-up of the electronic states", "method": {"name": "r²SCAN, with Löwdin's projections of the states", "program": "our DFT code", "known_error": "In our tests on 61 crystals, our DFT code and VASP agreed within 0.05 eV on a centre and 1 point on a share nine times in ten, but another choice of orbitals often changes a share by 10 to 60% of itself, and typically moves a centre by 0.1 eV, or by 0.3 for an early metal's d and 0.7 for a metal's p."}, "notes": ["Our DFT code projects the states on free atoms' orbitals, made orthogonal by Löwdin's method, and our own script averages over energy, so counts and shares are approximate.", "A shell's centre is the mean energy of the middle 80% of its filled states, over all its element's atoms, and its marks are the means around their 10% and 90% points. Its count includes its share of the bonds, so a formally empty shell has one too.", "Energies are from the Fermi level, and states are counted down to −12 eV, or −17 for La 5d and Y 4d. A shell may have gaps between its marks, so its centre is a mean and needn't be a level. Weight in a distant band can pull a mark far out, and the centre too.", "Densities of states are of both spins, and are converged to about 5%, except beside narrow peaks and in dips. Those at the Fermi level are averaged over about 0.1 eV, so beside a steep edge they take in its tail.", "The rest of the states lies in shells that aren't named, such as most elements' outer s, or in no orbital, as between the atoms. Most metals' empty p shells aren't projected on, so their neighbours' counts and shares take in part of that weight.", "The d shells of La and Y are wide enough to take in part of the neighbours' states, so their weight in the filled states and at the Fermi level can be too high.", "The f shell of La is empty in the free atom, so its count is mixed in from other states, and its weight in the filled states and at the Fermi level depends much on the projection."], "caution": "The crystal's structure or ground state is in some doubt; see the notes after the results.", "structure": {"cell": {"a": 5.398, "c": 13.108}, "sites": [["La", "3a", 0, 0, 0], ["Y", "3a", 0, 0, 0.2511], ["Ru", "3a", 0, 0, 0.638], ["Ru", "9b", 0.1611, 0.8389, 0.4612]], "relaxed_in": "r²SCAN", "starting_structure": "a calculated one from the Alexandria database"}, "values": {"filled_shells": {"La 5d": {"electrons_per_atom": 2.3, "centre_eV": -2.28, "lower_mark_eV": -4.0, "upper_mark_eV": -0.6}, "La 4f": {"electrons_per_atom": 0.2, "centre_eV": -1.51, "lower_mark_eV": -3.4, "upper_mark_eV": -0.2}, "Y 4d": {"electrons_per_atom": 2.0, "centre_eV": -2.19, "lower_mark_eV": -5.3, "upper_mark_eV": -0.5}, "Ru 4d": {"electrons_per_atom": 7.2, "centre_eV": -2.21, "lower_mark_eV": -4.0, "upper_mark_eV": -0.3}}, "states_at_the_fermi_level_per_eV_per_atom": 1.02, "mean_states_per_eV_per_atom_in_ranges_from_the_fermi_level": {"−1.5 to 0 eV": 1.36, "−0.3 to 0 eV": 1.67, "0 to 0.3 eV": 0.69, "0 to 1.5 eV": 0.79}, "shares_at_the_fermi_level_percent": {"Ru 4d": 85, "La 5d": 4, "Y 4d": 4, "La 4f": 1, "the rest": 6}, "states_at_the_fermi_level_per_eV_per_atom_of_its_element": {"La 5d": 0.25, "La 4f": 0.083, "Y 4d": 0.24, "Ru 4d": 1.3}}, "ground_state": {"method": "r²SCAN", "program": "our DFT code", "energy_above_hull_meV_per_atom": 77, "magnetic_order": "antiferromagnetic", "kind_of_order_is_decided_in_this_method": false}, "notes_on_the_results": {"notes": ["Within 1.5 eV of the Fermi level the density of states, per eV and atom and averaged over about 0.1 eV, is highest (2.12) at −0.30 eV. Within 1.5 eV of the Fermi level it is lowest (0.40) at +0.80 eV.", "The remaining notes are on the crystal's structure and ground state.", "The crystal's relaxation began in space group F-43m with 6 atoms in the primitive cell, and didn't keep that symmetry.", "The magnetic order is undecided, since the lowest states are too close to rank with confidence. DFT often gives a metal weak moments that the real one lacks, so this one's may not be real."]}, "run_times": {"this_property": ["Our DFT code, r²SCAN single point with density of states (12 atoms, 8×8×8 k-mesh, 14×14×14 k-mesh for the density of states, spin-polarised): 1.8 min on 16 vCPUs (AMD EPYC)."]}}